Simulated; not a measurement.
{"formula": "CuFe2(P2O7)2", "space_group": "P2_1/c", "property": "dielectric response", "method": {"name": "r²SCAN+U (U = 2.5 eV on Fe) finite displacements for the vibrations and the Born charges, by forces and Berry phases, and HSE06 perturbation theory for the electronic permittivity, at 0 K, in its magnetic order", "program": "dft", "known_error": "In our tests of this method on magnetic insulators in which HSE06 gave a value, most of them with a U, the electronic permittivity was typically 5% from the measured one (12 crystals, whose mean errors reached 10%), and the static one typically 7% (15, many measured at room temperature, whose mean errors reached 21%)."}, "notes": ["Perturbation theory here doesn't take r²SCAN with spin, so the electronic permittivity is HSE06's, on the same structure.", "The indices and the reflectance, at normal incidence, hold well below the gap and above the vibrations, and the polarisability is by Clausius and Mossotti's relation. A single permittivity is a mean over directions, and the single index and the reflectance follow from the mean electronic permittivity. The principal indices are listed lowest first, and the birefringence is their spread.", "Tensors have x along a and y in the plane of a and b, and a Born tensor is that of the atom at its site's listed position, with a row for each direction of the field. An element's sites are numbered in the structure's order.", "The listed frequencies are harmonic, at Γ and transverse, with each degenerate set given once. Stability away from Γ wasn't calculated.", "The remaining notes are on the crystal's structure and ground state.", "r²SCAN+U can choose the wrong magnetic order, or give one to a crystal that really has none."], "caution": "The crystal's structure or ground state is in some doubt; see the notes after the results.", "values": {"static_permittivity": 7.29, "electronic_permittivity": 2.96, "ionic_permittivity": 4.34, "refractive_index": 1.72, "principal_refractive_indices": [1.71, 1.722, 1.726], "birefringence": 0.016, "reflectance_below_the_gap": 0.07, "electronic_polarisability_Å3_per_formula_unit": 25.3, "static_permittivity_tensor": [[7.0, 0, -0.05], [0, 7.51, 0], [-0.05, 0, 7.37]], "electronic_permittivity_tensor": [[2.93, 0, -0.02], [0, 2.97, 0], [-0.02, 0, 2.97]], "born_charges_e": [{"site": "Cu", "mean": 1.84, "tensor": [[2.09, 0.53, -0.32], [0.54, 1.26, 0.3], [-0.18, 0.22, 2.17]]}, {"site": "Fe", "mean": 4.02, "tensor": [[3.67, -0.29, -0.05], [0.12, 4.4, 0.06], [0.08, -0.39, 3.99]]}, {"site": "P1", "mean": 4.11, "tensor": [[4.02, 0.26, 0.57], [0.31, 3.9, 0.2], [-0.84, -0.52, 4.43]]}, {"site": "P2", "mean": 4.14, "tensor": [[4.58, -0.46, -0.06], [0.33, 4.29, 0.21], [0.59, -0.41, 3.56]]}, {"site": "O1", "mean": -1.86, "tensor": [[-1.73, 1.05, -0.36], [1.02, -2.53, 0.56], [-0.03, 0.27, -1.32]]}, {"site": "O2", "mean": -1.83, "tensor": [[-1.47, 0.5, 0.01], [0.51, -2.12, 0.53], [0.19, 0.67, -1.9]]}, {"site": "O3", "mean": -1.94, "tensor": [[-1.02, 0.02, 0.21], [0, -1.05, 0.14], [0.6, -0.06, -3.74]]}, {"site": "O4", "mean": -1.84, "tensor": [[-1.89, -0.48, -0.49], [-0.44, -1.18, -0.13], [-0.54, -0.32, -2.44]]}, {"site": "O5", "mean": -1.91, "tensor": [[-3.19, 0.14, 0.79], [0.02, -1.0, -0.02], [0.77, 0.09, -1.53]]}, {"site": "O6", "mean": -1.91, "tensor": [[-2.05, -1.06, -0.27], [-1.18, -2.64, -0.31], [-0.38, -0.29, -1.06]]}, {"site": "O7", "mean": -1.91, "tensor": [[-1.97, 1.21, -0.2], [1.01, -2.7, 0.1], [-0.35, 0.28, -1.07]]}], "infrared_active_frequencies_cm-1": [57, 61, 97, 102, 112, 138, 151, 154, 156, 166, 169, 173, 192, 201, 207, 216, 236, 247, 265, 266, 271, 280, 305, 316, 318, 341, 343, 359, 361, 382, 386, 401, 403, 444, 446, 477, 480, 516, 516, 535, 540, 571, 573, 602, 606, 649, 659, 737, 758, 926, 926, 966, 999, 1014, 1025, 1080, 1084, 1112, 1124, 1147, 1155, 1193, 1247], "permittivity_that_each_adds": [0.0, 0.0, 0.0, 0.02, 0.0, 0.02, 0.02, 0.05, 0.02, 0.01, 0.0, 0.02, 0.2, 0.11, 0.03, 0.05, 0.38, 0.03, 0.75, 0.22, 0.0, 0.08, 0.05, 0.11, 0.34, 0.01, 0.0, 0.0, 0.25, 0.1, 0.09, 0.02, 0.03, 0.0, 0.14, 0.0, 0.01, 0.0, 0.01, 0.16, 0.0, 0.01, 0.03, 0.03, 0.02, 0.03, 0.0, 0.04, 0.0, 0.12, 0.02, 0.14, 0.03, 0.09, 0.03, 0.05, 0.0, 0.01, 0.18, 0.06, 0.0, 0.01, 0.06], "other_optical_frequencies_cm-1": [66, 71, 93, 99, 107, 128, 134, 142, 156, 170, 172, 181, 190, 200, 213, 232, 262, 265, 287, 289, 305, 320, 341, 352, 357, 358, 371, 373, 389, 398, 434, 438, 476, 478, 494, 503, 533, 540, 552, 561, 599, 599, 653, 659, 750, 761, 906, 908, 994, 1006, 1017, 1022, 1077, 1078, 1115, 1125, 1143, 1147, 1185, 1301], "highest_polar_longitudinal_frequency_cm-1": 1309}, "structure": {"cell": {"a": 6.61, "b": 5.182, "c": 16.807, "beta": 111.15}, "sites": [["Cu", "2a", 0, 0, 0], ["Fe", "4e", 0.2168, 0.2455, 0.8801], ["P", "4e", 0.1143, 0.2485, 0.6678], ["P", "4e", 0.4507, 0.2237, 0.5949], ["O", "4e", 0.018, 0.5274, 0.8827], ["O", "4e", 0.0382, 0.5061, 0.6185], ["O", "4e", 0.1267, 0.223, 0.2579], ["O", "4e", 0.2588, 0.1989, 0.013], ["O", "4e", 0.3576, 0.2183, 0.6707], ["O", "4e", 0.3698, 0.5815, 0.3808], ["O", "4e", 0.4787, 0.0495, 0.4128]], "relaxed_in": "r²SCAN+U (U = 2.5 eV on Fe)", "starting_structure": "a measured one from the Crystallography Open Database"}, "ground_state": {"method": "r²SCAN+U", "program": "dft", "energy_above_hull_meV_per_atom": 0, "magnetic_order": "ferrimagnetic", "kind_of_order_is_decided_in_this_method": false}, "notes_on_the_results": {"notes": ["Of the 4.34 that the ions add to the mean permittivity, 0.75 comes from the vibration at 265 cm⁻¹ (kinetic energy 51% Fe and 36% O) and 0.38 from that at 236 cm⁻¹ (45% Fe and 41% O). The lowest vibration that adds 0.1 or more is at 192 cm⁻¹ (50% O, 24% Cu and 18% P), and adds 0.20. The polar vibrations' mean frequency, weighted by what each adds and taken over inverse squares, is 300 cm⁻¹. That leaves out those under 154 cm⁻¹, which together add only 0.08.", "The lowest optical vibration's kinetic energy is 44% O, 23% P, 17% Cu and 16% Fe, and the highest one's 62% O and 38% P.", "The structure's symmetry forbids piezoelectricity.", "For comparison, the crystal was relaxed again and calculated wholly in PBEsol, with a U of 7 eV on Cu and 3.5 eV on Fe. Its volume there is 0.8% larger. Its gap on the k-mesh is then 2.00 eV. That gives a mean electronic permittivity of 3.59 and a static one of 8.51, with the lowest vibration at 55 cm⁻¹. That relaxation, and any run in PBEsol with phonons or Berry phases, count in this record's times, but not in its values.", "The remaining notes are on the crystal's structure and ground state.", "The magnetic order is undecided, since the lowest states are too close to rank with confidence.", "The crystal has moments on Cu, which has no U, and in our tests on such compounds the gap in r²SCAN+U was typically a third of HSE06's."]}, "run_times": {"this_property": ["r²SCAN+U finite-difference Γ-point phonons with their ground state (42 atoms, 36 k-points, spin-polarised): 85 min on 16 vCPUs (AMD EPYC).", "r²SCAN+U single point with Berry-phase polarisation, 64 runs (42 atoms, 60 k-points, spin-polarised): 4.0 to 9.8 min each on 16 vCPUs (AMD EPYC), summing to 7.7 h.", "HSE06 single point (42 atoms, 12 k-points, spin-polarised): 1.7 min on 16 vCPUs (AMD EPYC).", "HSE06 DFPT permittivity and Born charges with their ground state (42 atoms, 12 k-points, spin-polarised): 33 min on 32 vCPUs (AMD EPYC).", "PBEsol+U single point, 2 runs (42 atoms, 18 k-points, spin-polarised): 36 to 43 s each on 4 vCPUs (AMD EPYC).", "PBEsol+U single point (42 atoms, 72 k-points, spin-polarised): 34 s on 16 vCPUs (AMD EPYC).", "PBEsol+U search for the lowest filling of the orbitals (42 atoms, 9 k-points, spin-polarised, light settings): 34 s on 4 vCPUs (AMD EPYC).", "PBEsol+U relaxation (42 atoms, 18 k-points, spin-polarised, 7 steps): 27 s on 16 vCPUs (AMD EPYC).", "PBEsol+U single point with band energies, 3 runs (42 atoms, 72 k-points, spin-polarised): from 37 s (bands at 10 k-points) to 64 s (bands at 60 k-points) on 16 vCPUs (AMD EPYC), summing to 2.4 min.", "PBEsol+U DFPT Γ-point phonons, permittivity and Born charges with their ground state (42 atoms, 32 k-points, 128-point k-mesh for the field's response in a reduced basis, spin-polarised): 56 min on 32 vCPUs (AMD EPYC).", "Together these used 195 vCPU-hours."]}}